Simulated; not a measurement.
{"formula": "Hf10AgSb5", "space_group": "I422", "property": "relaxed structure and formation energy", "method": {"name": "r²SCAN", "program": "dft", "known_error": "On compounds other than oxides and halides in our tests, it missed measured formation enthalpies by 0.06 eV per atom and volumes by 1.6% on average. Its competing phases and elements may have used any of our builds. Put on one zero, their energies agreed within 0.13 meV per atom in nine of ten, but about one magnetic run in fifty ended in another state."}, "notes": ["A learned potential took the relaxation's first steps, and DFT finished it. No distortion of lower symmetry was looked for, except any that an order of spins or orbitals brings, so the crystal may be unstable against one.", "The values with spin–orbit coupling rest on a further run, with no atom moved. All the others leave it out.", "The hull is built from a list of measured and predicted phases of these elements, in the same method. Most of those were relaxed by a learned potential and then loosely by DFT, which in a few left the potential's cell as it was.", "In our tests the cohesive energies of 22 transition metals missed by 0.4 eV per atom on average, and a compound carries its elements' errors in proportion.", "The states at the Fermi level are averaged over about 0.1 eV.", "A label such as Hf1 counts that element's sites, in the structure's order.", "The formation energy is relative to hcp Hf, fcc Ag and rhombohedral Sb.", "Our list of phases has no other structure of this formula, so none was compared."], "values": {"formation_energy_eV_per_atom": -0.494, "energy_above_hull_meV_per_atom": 0, "cohesive_energy_eV_per_atom": 5.45, "band_gap_eV": 0.0, "states_at_fermi_level_per_eV_per_atom": 0.5, "unenhanced_sommerfeld_coefficient_mJ_per_K2_per_mol_of_atoms": 1.17, "density_g_per_cm3": 12.24, "volume_Å3_per_atom": 21.21, "magnetic_order": "none", "formation_energy_with_spin_orbit_eV_per_atom": -0.496, "band_gap_with_spin_orbit_eV": 0.0, "states_at_fermi_level_with_spin_orbit_per_eV_per_atom": 0.5, "dimensions_of_bonding": 3, "is_polar": false, "nearest_neighbours_Å": {"Ag–Sb": 2.8, "Hf–Hf": 2.8, "Hf–Sb": 2.92}, "neighbours": {"Hf1": "10 Hf (2 at 2.80 and 8 at 3.47 Å) and 4 Sb at 2.92 Å", "Hf2": "5 Sb at 2.93 to 3.22 Å, 1 Ag at 2.94 Å and 9 Hf at 3.15 to 3.66 Å", "Ag": "2 Sb at 2.80 Å and 8 Hf at 2.94 Å", "Sb1": "2 Ag at 2.80 Å and 8 Hf at 2.94 Å", "Sb2": "10 Hf at 2.92 to 3.22 Å"}, "shortest_distances_of_other_pairs_Å": {"Sb–Sb": 3.86}, "lowest_mixture_of_other_formulas": [{"formula": "Hf2Sb", "space_group": "Pnnm", "share_of_atoms": 0.938, "formation_energy_eV_per_atom": -0.524, "structure_is_by_analogy": true}, {"formula": "Ag", "share_of_atoms": 0.062}], "energy_above_that_mixture_meV_per_atom": -3}, "structure": {"cell": {"a": 11.017, "c": 5.591}, "sites": [["Hf", "4c", 0, 0.5, 0], ["Hf", "16k", 0.076, 0.2222, 0.249], ["Ag", "2a", 0, 0, 0], ["Sb", "2b", 0, 0, 0.5], ["Sb", "8j", 0.1647, 0.6647, 0.25]], "relaxed_in": "r²SCAN", "before_relaxation": {"source": "a guess, made by putting other elements into another crystal's structure, and relaxing or resizing it with learned potentials", "space_group": "I422", "cell": {"a": 11.031, "c": 5.561}, "sites": [["Hf", "4c", 0, 0.5, 0], ["Hf", "16k", 0.0766, 0.2221, 0.2481], ["Ag", "2a", 0, 0, 0], ["Sb", "2b", 0, 0, 0.5], ["Sb", "8j", 0.1648, 0.6648, 0.25]]}}, "notes_on_the_results": {"notes": ["The relaxed crystal is itself among the listed phases, one built by analogy with a form of Hf₁₀MnSb₅.", "No lower state came from starting with parallel spins."]}, "run_times": {"relaxation_and_ground_state": ["The learned potential PET-MAD, first guess at the structure, which DFT may not use (16 atoms): 10 s on 4 vCPUs (AMD EPYC).", "r²SCAN single point, 2 runs (16 atoms): 42 s (24 k-points, spin-polarised) and 48 s (160 k-points, light settings) on 4 vCPUs (Intel Xeon).", "r²SCAN single point, 3 runs (16 atoms): from 32 s (160 k-points, spin-polarised, light settings) to 41 s (320 k-points) on 16 vCPUs (Intel Xeon), summing to 1.9 min.", "r²SCAN relaxation (16 atoms, 160 k-points, 5 steps): 32 s on 16 vCPUs (Intel Xeon).", "r²SCAN single point with band energies (16 atoms, 160 k-points, bands at 82 k-points): 46 s on 16 vCPUs (Intel Xeon).", "r²SCAN single point with density of states (16 atoms, 81 k-points, 648-point k-mesh for the density of states): 19 s on 16 vCPUs (AMD EPYC).", "r²SCAN+SOC single point with density of states (16 atoms, 81 k-points, 648-point k-mesh for the density of states): 2.0 min on 16 vCPUs (Intel Xeon).", "Together these used 95 vCPU-minutes."]}}